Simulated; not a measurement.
{"property": "binding of a point defect to a dislocation", "host": "AlSb", "host_structure": "zinc-blende", "dislocation": "30° Shockley partial", "burgers_vector": "1/6⟨112⟩, 2.52 Å long", "line": "⟨110⟩", "glide_plane": "{111}", "core": "Al core", "form": "glide set, with its core atoms paired along the line", "defect": "Ga in place of Al", "series": ["Substitutes for Al, and its vacancy, at the 30° Shockley partial (Al core) in AlSb, by defect", "Ga in place of Al at the dislocations of AlSb, by dislocation"], "definition": "The defect's energy in the perfect crystal less that at its best place found at the core, each over the same cell without it, so that a positive value means attraction. The defect is defined by the atoms added and removed, and may take any shape. The main value has the Fermi level at the middle of each method's own gap, and on each side the charge that HSE06 makes stable there, among those found. The cores' own bands keep their filling.", "cell": "A periodic cell of 576 atoms, 17.5 Å long along the line, has two straight dislocations of opposite sign, joined by a ribbon of intrinsic stacking fault. Each lies 21 Å from the nearest other, and the cell was strained to cancel its mean stress, except along the line. The two cores are chemically unlike, and can carry opposite charges, which shifts each one's electrostatic potential. One dislocation takes the defect.", "method": "Plane-wave PAW DFT in our DFT code, at 0 K, with no vibrations or spin–orbit coupling. Every run has a cutoff of 330 eV (the middle of its fade, and below the program's default for many elements), with our DFT code's larger frozen core for Sb, and Gaussian smearing of 0.01 eV. r²SCAN relaxed the structures, at its own lattice. The values in HSE06 and a dielectric-dependent r²SCAN hybrid (9.7% exact exchange, which is 1/ε∞ in r²SCAN) are single points on those. Each supercell's energy follows our DFT code's search for lower electronic states, magnetic ones included. The reference is a perfect supercell of 576 atoms with the same length along the line. Forces are under 0.02 eV/Å, at the k-point (¼, ¼, ¼). Charged cells have Kumagai and Oba's correction, with r²SCAN's static permittivity (a mean of 11.6), and the two cells are aligned by the potential at the atoms farthest from the cores. A charge counts only where our own test finds its carriers bound to the defect, and not spread through the cell or along a core. A carrier that only a hybrid's own relaxation would trap is missed.", "search": "At the core the learned potential PET-MAD made 62 relaxations, from unlike sites and from random leaps. At each charge of the main search another learned potential relaxed 42 starts. DFT relaxed 11 structures: the lowest of those and some sites picked for their strain or bonding, and at other charges its own lowest and some with a bond opened. The perfect crystal was searched likewise, with 5 in DFT.", "known_errors": "This kind of calculation missed its small check against measurements. In Si, r²SCAN binds neutral O 44% and neutral B 90% more strongly than measured, and neutral Au 53% more weakly, though measurements average over sites. A weaker check of sites, mostly against images of nitride alloys, passed with 9 of 10: in eight cases in GaN, AlN and diamond (four from one experiment) r²SCAN puts the solute on the observed side of the core, as its size alone would, and in GaN it picks the dislocation that gathers more Al, but not the one that gathers more Mg. Binding energies in other hosts, and the charge levels, are unchecked. In 15 repeats, a cell with 1.8 times the atoms changed r²SCAN's binding by 0.025 eV (3%) on average, and by up to 0.08 eV (20%) for a charged dopant in GaAs. In 5, a longer line changed it by 0.016 eV (1%) on average. In 29 random cases, two searches from different seeds, one twice as wide and neither with exchanges of atoms, gave main values within 0.05 eV in 25. For a vacancy and an interstitial in SiC they differed by 0.6 and 0.7 eV (19 and 66%). In 6 cases the energy at some charge differed by over 0.1 eV, so the other charges and the levels are less sure. On 67 bindings in 14 semiconductors, r²SCAN in VASP differed by 0.024 eV (2%) on average, and at most by 0.18 eV (43%), for Cu in InP. That leaves out five in which VASP ended in another spin state, and those in which it gave no value. In 58 tests of r²SCAN, PBEsol and RPBE on small cells, these settings gave forces within 0.5% of those at 600 eV with the default cores.", "charge": {"at_the_core": 0, "in_the_perfect_crystal": 0}, "binding_energy_eV": {"r²SCAN": 0.21, "HSE06": 0.18, "dielectric-dependent r²SCAN hybrid": 0.21}, "agreement": "All find attraction. They span 0.03 eV, or 15% of their mean size.", "second_code": {"about": "r²SCAN single points on the same structures and k-points, in VASP at 520 eV with its own PAW files and from the same starting moments, with the charge 0 on both sides.", "binding_eV": {"VASP": 0.21, "our DFT code": 0.21}}, "by_charge": {"+2": {"r²SCAN at the core": "leaves holes in a band", "r²SCAN in the perfect crystal": "leaves holes in a band"}, "+1": {"r²SCAN at the core": "leaves holes in a band", "r²SCAN in the perfect crystal": "not calculated"}, "0": {"r²SCAN at the core": "1 Al + 3 Sb at 2.55–2.73 Å, 0.0 μB", "r²SCAN in the perfect crystal": "4 Sb at 2.67 Å, 0.0 μB", "binding_eV": {"r²SCAN": 0.21, "HSE06": 0.18}}, "−1": {"r²SCAN at the core": "not calculated", "r²SCAN in the perfect crystal": "leaves electrons in a band"}, "−2": {"r²SCAN at the core": "changes the other dislocation's bonds, probably by passing carriers to it", "r²SCAN in the perfect crystal": "3 Sb + 3 Al at 2.73–3.02 Å, 0.0 μB, and metastable, as freeing carriers to a band gains 0.71 eV"}}, "charge_levels": {"about": "Transitions between the charges that count, in eV above the perfect crystal's valence edge, so with no shallow, hydrogen-like ones. HSE06 has only the charges that r²SCAN makes stable, or nearly so, in or near its gap, at the core or in the crystal. The core's are given only within the window in which the clean core stays neutral, as judged by the clean array's bands and by opening a bond to trap two carriers.", "r²SCAN": {"crystal's_gap": 1.52, "in_the_perfect_crystal": "none found", "window": [0.14, 1.0], "at_the_core": "none found", "binding_eV_with_the_Fermi_level_at_the_window's_ends": [0.21, 0.21]}, "HSE06": {"crystal's_gap": 1.79, "in_the_perfect_crystal": "none found", "window": [0.28, 1.35], "at_the_core": "none found", "binding_eV_with_the_Fermi_level_at_the_window's_ends": [0.18, 0.18]}}, "by_place": {"about": "r²SCAN's binding at each unlike place that it relaxed, with the charge 0 there and in the perfect crystal.", "columns": ["x from the core's middle (Å)", "y", "the clean site's volume (% over the crystal's)", "nearest atoms", "binding (eV)"], "rows": [[0.1, 0.6, -3.7, "1 Al + 3 Sb at 2.55–2.73 Å", 0.21], [0.0, 0.6, -2.9, "1 Al + 3 Sb at 2.55–2.73 Å", 0.21], [-1.1, 4.0, -4.9, "4 Sb at 2.62–2.66 Å", 0.03], [-10.7, -10.4, 0.1, "4 Sb at 2.67 Å", 0.0, "between the dislocations"], [2.0, -3.2, 4.5, "4 Sb at 2.69–2.74 Å", -0.03]]}, "structures_in_r²SCAN": {"about": "Of the main states. Atoms are given in Å from the guest, with z along the line, and at the core y normal to {111}. The crystal's nearest neighbours are 2.68 Å apart. A Löwdin charge depends on its basis, and suits only a comparison of the two places.", "clean_core": {"period_ang": 8.74, "in_8.74_ang_of_line": {"rings_of_3_4_5_or_7_atoms": {"5": 3}, "atoms_without_their_four_usual_neighbours": {"Al bonded to 1 Al and 3 Sb": 2}}, "shortest_and_longest_bonds_ang": {"Al–Sb": [2.63, 2.77], "Al–Al": [2.62, 2.62]}, "least_and_greatest_bond_angle_deg": [86, 129]}, "at_the_core": {"ang_from_the_core's_middle": 0.6, "side": "the extra half-plane's (compressed)", "clean_site's_Voronoi_volume_percent_over_the_crystal's": -3.7, "clean_site's_neighbours": {"Al": 1, "Sb": 3}, "electron's_potential_energy_at_the_clean_site_over_the_far_atoms'_eV": 0.76, "nearest_atoms": "1 Al + 3 Sb at 2.55–2.73 Å", "ang_off_its_site": 0.09, "host_atoms_that_moved_over_0.3_bonds": 0, "Lowdin_charge_e": -0.24, "moment_added_to_the_cell_muB": 0.0, "atoms": ["Ga 0.00 0.00 0.00", "Al -0.07 0.00 -2.55", "Sb 2.29 -1.19 0.57", "Sb 0.00 2.49 0.98", "Sb -2.12 -1.10 1.31", "Al -3.60 -0.31 -0.80", "Al -1.25 3.46 -1.13", "Al 3.54 -0.32 -1.62", "Sb -2.38 -1.18 -3.02", "Sb -0.04 2.54 -3.32", "Al 2.49 3.35 0.81", "Al 1.95 -3.81 0.12", "Al 3.42 -0.25 2.82", "Sb 2.08 -1.13 -3.76", "Sb -3.69 2.38 -0.97", "Al -1.99 -3.75 1.74", "Sb 3.69 2.38 -1.39", "Sb -0.63 -4.63 -0.36", "Al -1.24 3.32 3.20"]}, "in_the_perfect_crystal": {"nearest_atoms": "4 Sb at 2.67 Å", "ang_off_its_site": 0.0, "host_atoms_that_moved_over_0.3_bonds": 0, "Lowdin_charge_e": -0.16, "moment_added_to_the_cell_muB": 0.0, "relaxation_volume_from_the_cell's_pressure_ang3": -1.2, "atoms": ["Ga 0.00 0.00 0.00", "Sb 0.00 2.67 0.00", "Sb 1.26 -0.89 2.18", "Sb 1.26 -0.89 -2.18", "Sb -2.51 -0.89 0.00", "Al 3.78 0.00 2.18", "Al 2.52 3.56 0.00", "Al 3.78 0.00 -2.18", "Al -1.26 3.56 2.18", "Al -3.78 0.00 2.18", "Al 0.00 0.00 4.36", "Al -1.26 3.56 -2.18", "Al 1.26 -3.57 2.18", "Al 1.26 -3.57 -2.18", "Al 0.00 0.00 -4.37", "Al -3.78 0.00 -2.18", "Al -2.52 -3.57 0.00"]}}, "run_times": ["r²SCAN relaxation of the host alone in the dipole's cell, with a search for lower electronic states, in our DFT code (576 atoms): 37 s on one H100.", "a search of a defect's sites and shapes, with the learned potential PET-MAD, 2 runs (576 atoms): 171 to 180 s each on 16 vCPUs (AMD EPYC).", "r²SCAN relaxation of the defect in the dipole's cell, with a search for lower electronic states, in our DFT code, 11 runs (576 atoms): 35 to 202 s each on one H100.", "relaxations with a learned potential, and not DFT, 8 runs (576 atoms): 2 to 4 s each on one shared H100.", "HSE06 single point of the defect in the dipole's cell, with a search for lower electronic states, in our DFT code, 2 runs (576 atoms): 64 to 66 s each on one H100.", "HSE06 single point of the host alone in the dipole's cell, with a search for lower electronic states, in our DFT code (576 atoms): 66 s on one H100.", "r²SCAN relaxation of carriers that the clean core traps, in the dipole's cell, with a search for lower electronic states, in our DFT code, 2 runs (576 atoms): 34 to 206 s each on one H100.", "HSE06 single point of carriers that the clean core traps, in the dipole's cell, with a search for lower electronic states, in our DFT code (576 atoms): 61 s on one H100.", "dielectric-dependent r²SCAN hybrid single point of the defect in the dipole's cell, with a search for lower electronic states, in our DFT code (576 atoms): 92 s on one H100.", "dielectric-dependent r²SCAN hybrid single point of the host alone in the dipole's cell, with a search for lower electronic states, in our DFT code (576 atoms): 89 s on one H100.", "r²SCAN relaxation of the host alone in the perfect supercell, with a search for lower electronic states, in our DFT code (576 atoms): 31 s on one H100.", "r²SCAN relaxation of the defect in the perfect supercell, with a search for lower electronic states, in our DFT code, 5 runs (576 atoms): 35 to 71 s each on one H100.", "HSE06 single point of the defect in the perfect supercell, with a search for lower electronic states, in our DFT code (576 atoms): 65 s on one H100.", "HSE06 single point of the host alone in the perfect supercell, with a search for lower electronic states, in our DFT code (576 atoms): 67 s on one H100.", "dielectric-dependent r²SCAN hybrid single point of the defect in the perfect supercell, with a search for lower electronic states, in our DFT code (576 atoms): 96 s on one H100.", "dielectric-dependent r²SCAN hybrid single point of the host alone in the perfect supercell, with a search for lower electronic states, in our DFT code (576 atoms): 93 s on one H100."]}